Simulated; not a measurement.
{"formula": "Na2GeBr4", "space_group": "Pbam", "property": "Bader charges", "method": {"name": "r²SCAN+rVV10, with Bader's analysis of the density", "program": "our DFT code", "known_error": "In our tests on over 100 crystals, our DFT code's and VASP's mean charges of an element differed by 0.01 e in the median, and by about 0.3 e at most, in perchlorates, where our DFT code's match a calculation with all the electrons."}, "notes": ["Sites are numbered by element in the order of the structure's list, and are given only where an element's atoms differ by 0.05 e or more.", "A Bader charge is not an oxidation state: in a salt it's usually smaller, and in an alloy it also counts how the atoms share the space.", "Our own script averages the atoms' charges, and gives any maximum of the density on a bond between two like atoms of a non-metal or metalloid to those atoms.", "The remaining notes are on the crystal's structure and ground state.", "The gap of a halide in r²SCAN+rVV10 is typically 25 to 35% too narrow, by our tests."], "values": {"mean_charges_e": {"Na": 0.88, "Ge": 1.02, "Br": -0.7}, "charges_of_unlike_sites_e": {"Br1": -0.64, "Br2": -0.75}, "mean_basin_volumes_Å3": {"Na": 10.0, "Ge": 17.6, "Br": 38.3}}, "structure": {"cell": {"a": 7.448, "b": 12.662, "c": 4.083}, "sites": [["Na", "4g", 0.0985, 0.3175, 0], ["Ge", "2b", 0, 0, 0.5], ["Br", "4g", 0.253, 0.041, 0], ["Br", "4h", 0.1178, 0.7909, 0.5]], "relaxed_in": "r²SCAN+rVV10", "starting_structure": "a calculated one, made by putting other elements into a structure from the Materials Project or the Crystallography Open Database and relaxing it with the learned potential PET-OMat"}, "ground_state": {"method": "r²SCAN+rVV10", "program": "our DFT code", "energy_above_hull_meV_per_atom": 23, "magnetic_order": "none"}, "run_times": {"this_property": ["Our DFT code, r²SCAN+rVV10 single point with Bader charges (14 atoms, 135 k-points): 10 s on 16 vCPUs (Intel Xeon)."]}}